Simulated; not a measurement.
{"formula": "BaSrMgZn", "space_group": "F-43m", "property": "Bader charges", "method": {"name": "r²SCAN, with Bader's analysis of the density", "program": "our DFT code", "known_error": "In our tests on over 100 crystals, our DFT code's and VASP's mean charges of an element differed by 0.01 e in the median, and by about 0.3 e at most, in perchlorates, where our DFT code's match a calculation with all the electrons."}, "notes": ["A Bader charge is not an oxidation state: in a salt it's usually smaller, and in an alloy it also counts how the atoms share the space.", "Our own script averages the atoms' charges, and gives any maximum of the density on a bond between two like atoms of a non-metal or metalloid to those atoms.", "Electrons between the atoms, as in an electride, count as an atom's unless the density has a maximum there."], "structure": {"cell": {"a": 8.28}, "sites": [["Ba", "4a", 0, 0, 0], ["Sr", "4b", 0.5, 0.5, 0.5], ["Mg", "4c", 0.25, 0.25, 0.25], ["Zn", "4d", 0.75, 0.75, 0.75]], "relaxed_in": "r²SCAN", "starting_structure": "a calculated one from the Alexandria database"}, "values": {"mean_charges_e": {"Ba": 0.92, "Sr": 1.18, "Mg": -0.84, "Zn": -1.26}, "mean_basin_volumes_Å3": {"Ba": 33.4, "Sr": 25.1, "Mg": 41.3, "Zn": 42.1}}, "ground_state": {"method": "r²SCAN", "program": "our DFT code", "energy_above_hull_meV_per_atom": 87, "magnetic_order": "none"}, "run_times": {"this_property": ["Our DFT code, r²SCAN single point with Bader charges (4 atoms, 12×12×12 k-mesh): 14 s on 4 vCPUs (Intel Xeon)."]}}